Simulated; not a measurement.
{"formula": "Fr3Mn2Br7", "space_group": "I4/mmm", "property": "refractive index and optical absorption", "method": {"name": "r²SCAN+U+rVV10 by independent particles, moved to HSE06's gap, without excitons, local fields, phonons or spin–orbit coupling", "program": "dft", "known_error": "We have no test on magnets, and in our tests on 54 other crystals with direct gaps over 1.2 eV, it missed the refractive index measured below the gap by 3% on average."}, "notes": ["In a magnet one shift for all transitions is crude, and those within an ion's own shell, which colour many such crystals, are missing.", "Spin–orbit coupling, which is left out, narrows the band gap by an estimated 0.07 eV, and may move the onsets by as much.", "The onsets share the error of HSE06's gap. We have no test on such salts of divalent manganese, and in our tests on ten ionic halides without moments, to which it gave 4 to 6 eV, HSE06 was 1.1 to 2.6 eV narrower than the measured band gap.", "The remaining notes are on the crystal's structure and ground state.", "Nearly all the compounds of Fr from which the hull is built are copies of like elements' compounds, so a missing competing phase is likelier than usual.", "In our tests on five chlorides and bromides, the gap in r²SCAN with a U was up to 1.5 eV too narrow.", "r²SCAN+U+rVV10 can choose the wrong magnetic order, or give one to a crystal that really has none."], "structure": {"cell": {"a": 5.416, "c": 28.602}, "sites": [["Fr", "2a", 0, 0, 0], ["Fr", "4e", 0, 0, 0.1826], ["Mn", "4e", 0, 0, 0.4042], ["Br", "2b", 0, 0, 0.5], ["Br", "4e", 0, 0, 0.3113], ["Br", "8g", 0, 0.5, 0.0932]], "relaxed_in": "r²SCAN+U+rVV10 (U = 1.7 eV on Mn)", "starting_structure": "a guess, made by putting other elements into another crystal's structure, with its cell estimated from like compounds, by learned potentials and a fit to DFT's volumes"}, "values": {"refractive_index_at_long_wavelengths": 1.84, "electronic_permittivity": 3.4, "refractive_index_at_589_nm": 1.89, "refractive_index_at_589_nm_by_polarisation": {"across c": 1.89, "along c": 1.88}, "birefringence_at_long_wavelengths": 0.0, "birefringence_at_589_nm": 0.001, "abbe_number": 29, "onset_of_direct_absorption_at_1_per_μm_eV": 4.67, "onset_above_band_gap_eV": 0.34, "onset_of_direct_absorption_at_10_per_μm_eV": 5.08, "direct_absorption_at_589_nm_per_μm": 0, "efficiency_of_an_ideal_solar_cell_0.5_μm_thick_by_direct_absorption_percent": 0.0}, "ground_state": {"method": "r²SCAN+U+rVV10", "program": "dft", "energy_above_hull_meV_per_atom": 20, "magnetic_order": "antiferromagnetic"}, "notes_on_the_results": {"notes": ["Every transition is moved up by 0.63 eV, which makes the least direct gap 4.56 eV, as in HSE06. The band gap in HSE06 is 4.34 eV, and without phonons nothing is absorbed between the two.", "The transition across r²SCAN+U+rVV10's least direct gap is forbidden or nearly so: its Kane energy 2|p|²/m is under 0.01 eV. The first transition at that point whose mean Kane energy is 1 eV or more lies 0.21 eV higher.", "Some polarisation reaches 1 per μm at 4.65 eV, and at 4.79 eV all of them do, a spread of 0.14 eV. By axis, it is first reached at 4.65 eV across c and 4.79 eV along c.", "Up to 12 eV, the mean ε₂, smoothed by 0.1 eV, has peaks of 2.7 at 5.6 eV, 4.0 at 7.4 eV and 4.3 at 9.3 eV."]}, "run_times": {"this_property": ["HSE06 single point with band energies (24 atoms, 9 k-points, bands at 3 k-points, spin-polarised): 79 s on 32 vCPUs (Intel Xeon).", "r²SCAN+U+rVV10 single point with independent-particle optics, 2 runs (24 atoms, 64 k-points, spin-polarised): 2.3 min (1 k-point for the optics, 87 empty bands) and 70 min (163 empty bands, k·p interpolation between the k-points) on 16 vCPUs (Intel Xeon).", "Together these used 20 vCPU-hours."]}}